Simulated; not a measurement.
{"formula": "BaF3", "space_group": "Pmmn", "property": "a calculation that gave no result", "of": {"calculation": "the phonons' Boltzmann equation", "settings": {"functional": "r2SCAN", "temperature": 300, "grain": 100}}, "method": {"name": "the phonons' Boltzmann equation, for the crystal as relaxed in r²SCAN", "program": "dft"}, "notes": ["The remaining notes are on the crystal's structure and ground state.", "Where the moments lie on non-metals, the gap in r²SCAN can be far narrower than a hybrid functional's.", "r²SCAN can choose the wrong magnetic order, or give one to a crystal that really has none."], "structure": {"origin_choice": 2, "cell": {"a": 4.476, "b": 4.6, "c": 6.48}, "sites": [["Ba", "2a", 0.25, 0.25, 0.219], ["F", "2b", 0.25, 0.75, 0.0276], ["F", "4e", 0.25, 0.0398, 0.6299]], "relaxed_in": "r²SCAN", "starting_structure": "a calculated one from the Alexandria database"}, "ground_state": {"method": "r²SCAN", "program": "dft", "energy_above_hull_meV_per_atom": 13, "magnetic_order": "antiferromagnetic"}, "notes_on_the_results": {"notes": ["The conductivity isn't settled, since in 1 of the first 2 pairs of displaced supercells the electrons settled with other magnetic moments than the crystal's at rest."]}, "run_times": {"this_calculation": ["Drawing of randomly displaced supercells: 1 s on 4 vCPUs (AMD EPYC).", "r²SCAN single point, 4 runs (2×2×2 k-mesh, spin-polarised): from 14 s (48 atoms) to 87 s (80 atoms) on 16 vCPUs (AMD EPYC), summing to 2.6 min.", "Together these used 42 vCPU-minutes."]}}